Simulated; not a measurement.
{"film": "CoAl", "face": "CoAl(110)", "precursor": "Co(tmeda)Cl2", "co_reactants": ["AlI3", "H2"], "abbreviations": {"tmeda": "tetramethylethylenediamine, C6H16N2"}, "about": "A calculated cycle of thermal atomic layer deposition (ALD), in growth on one face of the film itself, so it says nothing of nucleation on another material. Its values are calculated, and use a measurement only where they say so. The precursor and the process may never have been tried, and volatility wasn't calculated. * marks an adsorbed species, (g) a gas and (s) a solid. Formulas show which atoms are joined, and no multiple bonds.", "caveat": "In rev-vdW-DF2's tests of this slab with Cl, CO and an adatom, a finer k-mesh than the energies' moved an energy of adsorption by up to 0.02 eV (0.8%), a wider cell (where the site was the same) by 0.006 eV (0.3%), and more held layers by 0.04 eV (1.9%), where the percentages are of those energies' mean size. The clean slab has no moment in rev-vdW-DF2, but r²SCAN+rVV10 has a magnetic state that is 41 meV an atom lower, which isn't used.", "series": ["Thermal ALD on CoAl(110) with AlI3 and then H2, in which the metal's precursor changes", "Thermal ALD on CoAl(110) from Co(tmeda)Cl2, in which the co-reactant changes", "Thermal ALD from Co(tmeda)Cl2 and AlI3 and then H2, in which the film or its face changes"], "conditions": "Co(tmeda)Cl2 at 10 Pa for 2 s, then AlI3 at 100 Pa for 10 s, then H2 at 100 Pa for 10 s, each followed by 5 s in vacuum. Single AlI3 units are in equilibrium with larger molecules, which are taken to land as such units with no barrier.", "method": {"slab": "The slab was cut from the crystal at rev-vdW-DF2's lattice (a = 2.839 Å), and is 6.2 Å thick, with its lowest 50% of atoms held and Al and Co outermost. It's the face that NiAl and RhAl have lowest in rev-vdW-DF2, and its surface energy is 5% above that of CoAl's own lowest, (210), at the middle of the film's range of chemical potentials.", "dft": "Plane-wave PAW DFT in our DFT code. Each adsorbed fragment and each step was calculated alone on a slab about 11 to 14 Å wide. Learned potentials proposed poses and paths, and rev-vdW-DF2 gave the structures and the adsorbates' harmonic vibrations. r²SCAN+rVV10, optB88-vdW and RPBE are single points on those. optB88-vdW is close kin to rev-vdW-DF2, so their agreement shows little. RPBE has no dispersion, and can leave a molecule unbound on those structures, which acts as a false barrier to its landing, so its kinetics means little for bulky precursors. r²SCAN+rVV10 would make this slab a magnet, so for states with a moment it ran without spin, and rev-vdW-DF2's change with spin was added. ", "network": "The steps were listed by rule: the loss of each ligand, the scissions of small fragments, chosen transfers of H and of ligands, and the ways to volatile products. A step outside that list may be faster. A metal complex or silane that any of our cycles doses is taken only in the pose in which it lands, even where a step makes it on the face. Some have a form that is lower by 0.2 to about 2 eV, so such a step can be far too slow. A larger ligand breaks down only by the one or two routes that a rough search with the learned potential PET-MAD found easiest, and takes H in one order. That choice matters: for one Ru precursor, adding other cycles' carbon fragments cut the growth 7 to 600 times, and the precursor's own deposition thousands of times. The co-reactant by itself runs on all this cycle's steps, which depend on the precursor's ligands, so its own deposit, and whether growth counts as self-limited, can differ greatly between cycles on one face.", "rates": "Harmonic transition-state theory, on the adsorbates' own modes less a saddle's lowest, with those under 50 cm⁻¹ raised to that, and ideal gases with their full entropy. There's no tunnelling, and equivalent paths count once. Diffusion and a molecule's landing in its adsorbed state are assumed to have no barrier. An atom joins or leaves a solid, with no barrier, as a bare adatom. On a flat face a lone one usually lies well above the solid, so the last ligand may leave more easily at a real step or island. A metal atom can also do so with one of the face's O, as at a kink, and in a further run with one halogen. Either can give etching, which may or may not be real. Where DFT's layers of a compound film's own elements, or of Al or Zn, gather into islands, atoms also pass straight between those and the solids, which can speed etching as well as growth, though a step's values are a lone adatom's. Other atoms first have to leave theirs.", "simulation": "Our own mean-field rate equations, with 15 sites a nm² and nothing fitted to measurements, ran from the clean face for up to 100 cycles. Residues can go on building up for thousands, so even a growth that isn't marked as still changing may later fall, or stop. By-products never return, one with a metal, Si or B but no C or H leaves no faster than its vapour pressure in that functional allows (where it isn't also a reactant, and the calculated solids and 100 Pa of O2 can make it up; RPBE's is often many powers of ten above the others', and can give false etching), and the face keeps its structure. In a cycle, residues stay on top and block the face, and a solid that their chemical potentials favour is only noted. The precursor was also run by itself, on the steps that all its cycles on this face share, and once more with its metal's carbides, nitrides, oxides and phosphides free to grow and one atomic layer of the film within reach. Any carbon of its own can also become graphite, with no barrier, in a third such run, and in no other. In those three its own O, and its N except on a nitride, are crowded as its other fragments are. No other solid has a surface of its own, so the model can miss the growth of an oxide that ends a real window. The cycles ended sooner only where they repeated exactly, or were very slow to integrate. Any others are marked as still changing if their deposit varied by over 5% plus 0.005 atoms a nm² in the last 30, unless they swing. A swing's mean can depend on the time steps. The metal and each calculated compound of the film's two elements can grow, with no barrier to nucleation or to mixing, though a bare metal atom reaches a compound only through its pure solid, and one atomic layer of the earlier film can react in each cycle, or in the whole of a reactant's run by itself. Many windows rest on that depth. Bare foreign adatoms that are under 1e-20 a site name no solid, unless the face also holds islands of them, or bare carbon chains.", "crowding": "A fragment's binding weakens as in DFT's layers of it, or of one with the same two or more atoms other than H, and steeply beyond the densest, which a small cell can make too sharp for a large ligand. Any other, and NH3, is raised by the layer's spreading pressure times its van der Waals footprint, and if it's volatile by at most its binding. Any attraction in DFT's layers is left out, unless single atoms gather into islands. A gas with a calculated vapour pressure counts as volatile above 1e-4 Pa, a sharp switch that can itself start or stop the growth. Only this cycle's own layers lend their curves, so another cycle on this face may crowd the same fragment differently. A molecule that may lie on top of the layer takes almost no room, so one that evaporates slowly can pile up past a layer. A metal complex's saddle is raised as its reactants are, and any other by the mean of its two sides. There are no hydrogen bonds between unlike species, so NH3 and H2O are hindered too much. In 5678 of our rev-vdW-DF2 calculations of a fragment or a saddle in a layer of another, made after this rule was chosen, the mean rise was 0.52 eV, and 0.80 eV by this rule, whose mean error was 0.50 eV (77% of the rises' mean size). 40% of those layers were of O, CO, Cl or F, and 75% on pure metals. A full layer can jam, since a step's products need their whole size in it, which can give a false lack of growth. Growth can be very sensitive to those sizes: making one residue 7% smaller cut one cycle's a hundredfold, and giving fragments that differ only in H their own sizes, in place of one, moved some onsets by over 200 K, in several functionals alike. The model also assumes that H crowds only H, that bare metal atoms crowd only each other, that a co-reactant's own O, N, halogen, Si, B, Al or Zn species crowd only each other (but for O beside a halide or oxide precursor), and that all the rest crowd each other. In DFT's layers those groups do crowd each other. The assumption stands in for a real layer's defects and for reactions on top of it, so the groups' amounts can add up to more than a real face holds. One further run has a single group. Where a layer was calculated in two cells, and its lone fragment binds more strongly in the wider one than in the narrower, that gain is left out, as is any smaller repulsion."}, "checks_against_measurements": ["This model missed our pass mark against published processes (70% of each outcome right, and temperatures within 50 K, better than guessing their median and 75% in order). So did an earlier version, whose cases guided its changes. It ran at its own doses, on flat faces, and is fitted to no case, but wasn't built blind to any. Growth counted, self-limited or not, at any temperature that the paper tried, unless one foreign solid stayed favoured. The figures are rev-vdW-DF2's. Its new cases are too few for a pass. Of 6 processes that grew the metal, it grew it in 3, but all of those are just old cases with one more dose. In 6 that grew an oxide or a nitride, it grew no metal, but nothing else either. For 7 precursors, its temperatures of decomposition were a mean 219 K from the published ones (42% of the absolute temperature; +162 K with its sign), or 120 K (23%; +40 K) if their carbon can become graphite, against 85 K for guessing their median. Many of the published ones are only upper bounds, and one is disputed. On the old cases, which are no test of the changes, it grew the metal in 19 of the 24 that did (RPBE in 4, and rev-vdW-DF2 in 2 if every adsorbate crowds every other), and wrongly in 3 of the 11 that didn't. It was off by 78 K (16%; +58 K) in 18 lowest reported temperatures of growth, against 47 K for guessing, and by 267 K (50%; +255 K) in 8 of decomposition, or 126 K (24%; +37 K) with graphite, against 86 K. Temperatures outside 50 to 650 °C count as those ends, and without graphite 9 of the 15 precursors didn't decompose below 650 °C. Most of the processes that grew the metal burn the ligands of Ru, Rh or Ir, and none confirms the model's growth from a chloride, or of a silicide or an aluminide.", "Against the tabulated enthalpies of 26 whole reactions of 12 precursors (halides, carbonyls and RuO₄), for each molecule of precursor, the mean absolute error was 1.57 eV (47% of the mean size) in rev-vdW-DF2, 1.59 (47%) in r²SCAN+rVV10, 1.94 (57%) in optB88-vdW and 1.76 (52%) in RPBE. Every one was too far uphill in every method, so the methods' spread doesn't show this error. VASP repeated three of them in all but RPBE, and was a further 0.05 to 0.36 eV uphill (2% to 13% of the error). In rev-vdW-DF2, 93 differences between them of over 0.3 eV (5.1 on average) were 15% off, and 95% had the right sign. So rev-vdW-DF2 missed our pass mark (0.5 eV and 15%). For 3 that burn two precursors' ligands, the mean absolute error was 5.53 eV (8.9% of the mean size) in rev-vdW-DF2, 4.46 (7.1%) in r²SCAN+rVV10, 5.67 (9.1%) in optB88-vdW and 4.88 (7.8%) in RPBE. So rev-vdW-DF2 missed our pass mark (the same).", "Against 15 barriers of small molecules on Ru, Rh, Ir and NiAl, derived from measurements (three are those of functionals that match molecular beams, one of them RPBE), the mean absolute error was 0.41 eV (46% of the mean size) in rev-vdW-DF2, 0.50 (55%) in r²SCAN+rVV10, 0.35 (39%) in optB88-vdW and 0.16 (18%) in RPBE. On average rev-vdW-DF2 put the 7 from the gas 0.56 eV (77%) too low, the 5 splittings on the surface 0.29 eV (31%) too low and the 3 recombinations 0.28 eV (22%) too high. In rev-vdW-DF2, 29 differences between them of over 0.2 eV (0.87 on average) were 58% off, and 86% had the right sign. So rev-vdW-DF2 missed our pass mark (0.2 eV and 25%, with differences under 50% off and 85% right in sign). RPBE met it. Trends between faces are barely tested. No measured case had a halogen, a precursor or a large ligand, or was on Mo or a silicide.", "Against 9 binding energies of H, O and small molecules on Ru, Rh and Ir, derived from measurements, the mean absolute error was 0.33 eV (29% of the mean size) in rev-vdW-DF2, 0.49 (43%) in r²SCAN+rVV10, 0.33 (29%) in optB88-vdW and 0.29 (25%) in RPBE. In rev-vdW-DF2, all of them were too strong. RPBE's error is mostly that of NH₃ and two alkanes, which it binds too weakly or not at all. In rev-vdW-DF2, 7 differences between them of over 0.2 eV (0.61 on average) were 25% off, and 100% had the right sign. So rev-vdW-DF2 missed our pass mark (0.2 eV and 25%, with differences under 50% off and 85% right in sign). Trends between faces are barely tested. No measured case had a halogen, a precursor or a large ligand, or was on Mo or a compound."], "this_network": {"fragments": 118, "steps": {"with a saddle": 152, "with no saddle on their lowest proposed path": 8, "with an estimated top": 8, "dropped, since a fragment of theirs falls apart by itself": 2}, "layers": 17}, "how_steps_are_given": "Each functional's list is the reaction energy and the barrier (electronic, in eV), and log10 of the rate constant per second at 200, 300 and 400 °C. All are for the bare face, and count from reactants that lie apart, so crowding changes them. A rate is the constant times each reactant's coverage, and a landing's is for one site at its dose's pressure. The bonds and the prefactor are rev-vdW-DF2's, and the prefactor goes with the electronic barrier at 300 °C. The lists of fastest steps rank only scissions, chosen transfers and desorption, and not additions or most other reverse steps, which may be faster.", "cycle": {"simulation": "rev-vdW-DF2's at 400 °C", "outcome": "self-limited growth", "its last cycle's balance for each Co atom, to two figures, without traces but with side reactions, which an endless supply of gas can make huge": "Co(tmeda)Cl2(g) + 1.9 AlI3(g) → CoAl(s) + 0.58 AlCl3(g) + 0.059 AlCl2I(g) + 0.13 AlClI2(g) + 0.1 AlI(g) + 0.79 C2H4(g) + 1.9 HCN(g) + 0.71 H2(g) + 2.5 I2(g) + 2.2 CH4(g) + 0.09 I(g)", "doubt": "For its gases to leave at 400 °C, the model's crowding has to weaken their binding: I2's by at least 2.1 eV. On a real face they may stay, or react in another way.", "route": "One closed route along that cycle's net flows, for one unit of CoAl. Others run beside it, so its net reaction needn't be the balance. On balance this route takes up no H2.", "net": {"reaction": "Co(tmeda)Cl2(g) + 5/3 AlI3(g) → CoAl(s) + 2/3 AlCl3(g) + 1/2 C2H4(g) + 2 HCN(g) + 5/2 I2(g) + 3 CH4(g)", "electronic energy, and free energy at 200, 300 and 400 °C with each gas at 1 bar, in eV": {"rev-vdW-DF2": [3.8, -0.89, -1.75, -2.6], "r²SCAN+rVV10": [5.29, 0.59, -1.11], "optB88-vdW": [3.92, -0.77, -1.63, -2.48], "RPBE": [2.55, -2.14, -3.0, -3.85]}, "by_other_methods": {"about": "Enthalpy at 298 K, partly from measurement. The gases and the solid's free atoms are in each method, in Gaussians, with rev-vdW-DF2's vibrations. The atoms condense by their elements' measured enthalpies of sublimation (CRC Handbook, 2000), and a compound forms from its elements in rev-vdW-DF2. It has no spin–orbit coupling, whose lowering of a heavy atom would put deposition further downhill. No rate or simulation uses it. Against the tabulated enthalpies of 12 reductions of gaseous halides and oxides by H₂, the mean absolute error was 0.46 eV (20% of the mean size) in ωB97M-V, 0.55 (23%) in ωB97M(2) and 0.35 (15%) in CCSD(T). So ωB97M-V missed our pass mark (0.5 eV and 15%). On the 26 reactions by which the slabs' methods were checked, the mean absolute error was 0.72 eV (21% of the mean size) in ωB97M-V, 0.85 (25%) in ωB97M(2) and 0.32 (9.4%) in CCSD(T). On the 3 that burn ligands, the mean absolute error was 1.68 eV (2.7% of the mean size) in ωB97M-V, 1.68 (2.7%) in ωB97M(2) and 0.32 (2.1%) in CCSD(T) (on the 1 that gave a value). No scored case had Rh or Ir. The double hybrid ωB97M(2) can break down on Ni and Co complexes: it gives 4.0 eV for Ni(CO)4 → Ni + 4 CO, over twice CCSD(T)'s 1.9. No scored case had Co.", "enthalpy_at_25_°C_eV": {"ωB97M-V": 4.24, "ωB97M(2)": 4.48}}}, "doses": [{"dose": "Co(tmeda)Cl2", "sum": "2/3 CoAl(s) + Co(tmeda)Cl2(g) → 5/3 Co(s) + 2/3 AlCl3(g) + 2 HCN(g) + 7 H2(g) + 2 C2*", "steps": [{"step": "Co(tmeda)Cl2(g) → Co(tmeda)Cl2*", "rev-vdW-DF2": [-2.05, 0.0, 3.7, 3.7, 3.6], "r²SCAN+rVV10": [0.0, 3.7, 3.7, 3.6], "optB88-vdW": [-2.04, 0.0, 3.7, 3.7, 3.6], "RPBE": [-0.16, 0.0, -1.1, -1.3, -1.3]}, {"step": "Co(tmeda)Cl2* → Co(tmeda)Cl* + Cl*", "rev-vdW-DF2": [-0.96, 0.02, 12.3, 12.3, 12.3], "r²SCAN+rVV10": [0.0, 12.7, 12.6, 12.6], "optB88-vdW": [-0.93, 0.02, 12.2, 12.3, 12.3], "RPBE": [-0.85, 0.04, 12.1, 12.1, 12.2], "bonds_at_the_saddle": "Co–Cl 2.83 Å", "log10_prefactor": 12.5}, {"step": "Co(tmeda)Cl* → Co(tmeda)* + Cl*", "rev-vdW-DF2": [0.04, 12.3, 12.4, 12.5], "r²SCAN+rVV10": [11.4, 11.6, 11.8], "optB88-vdW": [-0.66, 0.04, 12.4, 12.5, 12.5], "RPBE": [-0.79, 0.0, 12.8, 12.8, 12.8], "bonds_at_the_saddle": "Co–Cl 2.93 Å", "log10_prefactor": 12.8}, {"step": "Co(tmeda)* → Co(CH3N(CH2)CH2CH2N(CH3)CH3)* + H*", "rev-vdW-DF2": [-0.01, 0.91, 4.5, 5.9, 6.9], "r²SCAN+rVV10": [0.87, 4.9, 6.2, 7.2], "optB88-vdW": [0.17, 1.02, 3.3, 4.9, 6.1], "RPBE": [0.4, 1.17, 1.7, 3.6, 5.0], "bonds_at_the_saddle": "C–H 1.49 Å", "log10_prefactor": 13.9}, {"step": "Co(CH3N(CH2)CH2CH2N(CH3)CH3)* → Co* + CH3N(CH2)CH2CH2N(CH3)CH3*", "note": "Its top is the highest of several saddles.", "rev-vdW-DF2": [0.44, 1.47, -1.9, 0.8, 2.8], "r²SCAN+rVV10": [1.78, -5.2, -1.9, 0.4], "optB88-vdW": [0.48, 1.42, -1.4, 1.3, 3.1], "RPBE": [0.57, 1.3, -0.1, 2.3, 4.0], "bonds_at_the_saddle": "Co–N 3.58 Å", "log10_prefactor": 13.7}, {"step": "CH3N(CH2)CH2CH2N(CH3)CH3* → CH3N(CH)CH2CH2N(CH3)CH3* + H*", "rev-vdW-DF2": [-0.47, 0.24, 11.5, 11.8, 12.0], "r²SCAN+rVV10": [-0.5, 0.27, 11.3, 11.6, 11.9], "optB88-vdW": [-0.42, 0.28, 11.1, 11.5, 11.8], "RPBE": [-0.61, 0.29, 11.0, 11.4, 11.7], "bonds_at_the_saddle": "C–H 1.64 Å", "log10_prefactor": 14.0}, {"step": "CH3N(CH)CH2CH2N(CH3)CH3* → CH3N(CH)CH2CH2N(CH2)CH3* + H*", "rev-vdW-DF2": [-0.24, 0.91, 3.5, 5.0, 6.0], "r²SCAN+rVV10": [-0.45, 0.71, 5.6, 6.7, 7.5], "optB88-vdW": [-0.08, 1.06, 1.9, 3.6, 4.8], "RPBE": [0.36, 1.34, -1.1, 1.2, 2.7], "bonds_at_the_saddle": "C–H 1.50 Å", "log10_prefactor": 12.9}, {"step": "CH3N(CH)CH2CH2N(CH2)CH3* → CH3N(C)CH2CH2N(CH2)CH3* + H*", "rev-vdW-DF2": [-1.38, 11.8, 12.2, 12.5], "r²SCAN+rVV10": [-1.43, 0.29, 11.5, 12.0, 12.3], "optB88-vdW": [-1.35, 11.8, 12.3, 12.6], "RPBE": [-1.53, 13.0, 13.1, 13.1], "bonds_at_the_saddle": "C–H 1.43 Å", "log10_prefactor": 14.5}, {"step": "CH3N(C)CH2CH2N(CH2)CH3* → CH3N(C)CH2CH2N(CH)CH3* + H*", "rev-vdW-DF2": [-0.37, 11.7, 12.0, 12.2], "r²SCAN+rVV10": [-0.35, 0.24, 11.5, 11.8, 12.1], "optB88-vdW": [-0.35, 11.3, 11.7, 11.9], "RPBE": [-0.35, 0.27, 11.3, 11.6, 11.9], "bonds_at_the_saddle": "C–H 1.64 Å", "log10_prefactor": 14.0}, {"step": "CH3N(C)CH2CH2N(CH)CH3* → CH3N(C)CH2CH2N(C)CH3* + H*", "note": "Its lowest proposed path had no saddle. Any further barrier is the height of a pose on that path over the lowest one.", "rev-vdW-DF2": [-0.89, 0.01, 13.0, 13.1, 13.1], "r²SCAN+rVV10": [-1.06, 0.0, 13.0, 13.1, 13.1], "optB88-vdW": [-0.82, 0.09, 13.0, 13.1, 13.1], "RPBE": [-0.97, 0.0, 13.0, 13.1, 13.1], "log10_prefactor": 13.2}, {"step": "CH3N(C)CH2CH2N(C)CH3* → CH3N(C)CH2CH2N(C)CH2* + H*", "rev-vdW-DF2": [0.36, 1.29, 0.7, 2.8, 4.4], "r²SCAN+rVV10": [0.3, 1.26, 1.0, 3.1, 4.6], "optB88-vdW": [0.45, 1.4, -0.4, 1.9, 3.6], "RPBE": [0.57, 1.51, -1.6, 1.0, 2.8], "bonds_at_the_saddle": "C–H 1.46 Å", "log10_prefactor": 14.2}, {"step": "CH3N(C)CH2CH2N(C)CH2* → CH3N(C)CH2CH2NC* + CH2*", "rev-vdW-DF2": [-0.48, 0.84, 4.9, 6.3, 7.4], "r²SCAN+rVV10": [-0.69, 0.89, 4.4, 5.9, 7.0], "optB88-vdW": [-0.47, 0.83, 5.0, 6.4, 7.4], "RPBE": [-0.67, 0.75, 5.9, 7.2, 8.1], "bonds_at_the_saddle": "N–C 2.00 Å", "log10_prefactor": 13.7}, {"step": "CH3N(C)CH2CH2NC* → CH3N(C)CH2CHNC* + H*", "rev-vdW-DF2": [0.01, 1.34, 1.1, 3.2, 4.7], "r²SCAN+rVV10": [0.01, 1.43, 0.1, 2.4, 4.1], "optB88-vdW": [0.11, 1.41, 0.3, 2.6, 4.2], "RPBE": [1.56, -1.3, 1.3, 3.1], "bonds_at_the_saddle": "C–H 1.72 Å", "log10_prefactor": 15.0}, {"step": "CH3N(C)CH2CHNC* → CH3N(C)CH2CH* + CN*", "rev-vdW-DF2": [4.4, 5.9, 7.0], "r²SCAN+rVV10": [-0.53, 0.77, 5.5, 6.9, 7.8], "optB88-vdW": [0.92, 3.9, 5.5, 6.7], "RPBE": [-0.14, 1.03, 2.7, 4.5, 5.8], "bonds_at_the_saddle": "N–C 1.90 Å", "log10_prefactor": 13.6}, {"step": "CH3N(C)CH2CH* → CH3N(C)CH2C* + H*", "rev-vdW-DF2": [-0.66, 0.09, 12.8, 12.9, 13.0], "r²SCAN+rVV10": [-0.7, 12.5, 12.6, 12.7], "optB88-vdW": [-0.65, 12.6, 12.7, 12.8], "RPBE": [-0.65, 12.5, 12.6, 12.7], "bonds_at_the_saddle": "C–H 1.54 Å", "log10_prefactor": 13.7}, {"step": "CH3N(C)CH2C* → CH3NC* + CH2C*", "rev-vdW-DF2": [-0.17, 1.04, 4.2, 6.0, 7.3], "r²SCAN+rVV10": [-0.31, 1.17, 2.8, 4.9, 6.3], "optB88-vdW": [-0.2, 0.95, 5.1, 6.8, 8.0], "RPBE": [-0.11, 0.98, 4.9, 6.6, 7.8], "bonds_at_the_saddle": "C–N 2.21 Å", "log10_prefactor": 15.2}, {"step": "CH3NC* → CH2NC* + H*", "rev-vdW-DF2": [0.14, 1.6, 3.4, 4.7], "r²SCAN+rVV10": [1.17, 1.3, 3.1, 4.5], "optB88-vdW": [0.17, 1.2, 0.9, 2.9, 4.2], "RPBE": [0.1, 1.34, -0.5, 1.6, 3.2], "bonds_at_the_saddle": "C–H 1.70 Å", "log10_prefactor": 13.5}, {"step": "CH2NC* → CN* + CH2*", "rev-vdW-DF2": [-0.41, 5.7, 6.9, 7.7], "r²SCAN+rVV10": [-0.77, 0.57, 6.8, 7.8, 8.5], "optB88-vdW": [-0.32, 5.2, 6.4, 7.3], "RPBE": [-0.07, 0.87, 3.6, 5.2, 6.2], "bonds_at_the_saddle": "N–C 1.79 Å", "log10_prefactor": 12.8}, {"step": "CH2C* → CHC* + H*", "rev-vdW-DF2": [-0.02, 0.9, 5.2, 6.7, 7.7], "r²SCAN+rVV10": [-0.06, 0.91, 5.2, 6.6, 7.7], "optB88-vdW": [0.0, 0.95, 4.7, 6.3, 7.4], "RPBE": [0.16, 0.97, 4.5, 6.1, 7.2], "bonds_at_the_saddle": "C–H 1.48 Å", "log10_prefactor": 14.6}, {"step": "CHC* → C2* + H*", "rev-vdW-DF2": [0.28, 1.3, 0.7, 2.9, 4.5], "r²SCAN+rVV10": [0.32, 1.34, 0.3, 2.6, 4.2], "optB88-vdW": [0.27, 0.4, 2.6, 4.2], "RPBE": [0.35, 1.34, 0.2, 2.5, 4.1], "bonds_at_the_saddle": "C–H 1.62 Å", "log10_prefactor": 14.3}, {"step": "CH2* → CH* + H*", "times": "2", "rev-vdW-DF2": [-0.65, 0.05, 12.9, 12.9, 12.9], "r²SCAN+rVV10": [-0.65, 0.06, 12.8, 12.8, 12.9], "optB88-vdW": [-0.65, 0.06, 12.7, 12.8, 12.8], "RPBE": [-0.62, 0.06, 12.8, 12.8, 12.9], "bonds_at_the_saddle": "C–H 1.50 Å", "log10_prefactor": 13.3}, {"step": "CH* → C* + H*", "times": "2", "rev-vdW-DF2": [-0.14, 0.9, 4.3, 5.9, 6.9], "r²SCAN+rVV10": [-0.25, 0.85, 4.9, 6.3, 7.3], "optB88-vdW": [-0.1, 0.95, 3.8, 5.4, 6.6], "RPBE": [0.11, 1.8, 3.8, 5.2], "bonds_at_the_saddle": "C–H 1.53 Å", "log10_prefactor": 13.8}, {"step": "CN* + H* → HCN*", "times": "2", "rev-vdW-DF2": [0.03, 1.0, 2.5, 4.3, 5.7], "r²SCAN+rVV10": [0.03, 1.07, 1.7, 3.7, 5.1], "optB88-vdW": [0.02, 1.03, 2.2, 4.1, 5.4], "RPBE": [0.11, 0.99, 2.5, 4.4, 5.7], "bonds_at_the_saddle": "C–H 1.41 Å", "log10_prefactor": 13.1}, {"step": "HCN* → HCN(g)", "times": "2", "rev-vdW-DF2": [2.29, 2.29, -6.8, -2.6, 0.3], "r²SCAN+rVV10": [2.67, 2.67, -10.8, -5.9, -2.5], "optB88-vdW": [2.17, 2.17, -5.5, -1.6, 1.2], "RPBE": [1.47, 1.47, 1.9, 4.6, 6.4], "log10_prefactor": 17.5}, {"step": "2 C* → C2*", "rev-vdW-DF2": [0.5, 1.68, -4.3, -1.2, 1.0], "r²SCAN+rVV10": [0.77, 1.94, -7.0, -3.5, -1.0], "optB88-vdW": [0.38, 1.67, -4.2, -1.1, 1.1], "RPBE": [0.2, 1.73, -4.9, -1.7, 0.6], "bonds_at_the_saddle": "C–C 2.00 Å", "log10_prefactor": 13.6}, {"step": "2 H* → H2*, with no saddle by assumption", "times": "7", "note": "Many starts of H2* fell apart as they relaxed on the learned potential PET-MAD, so the simulation lets it split and rejoin with no saddle, beside any path that has one. DFT didn't test that.", "reaction_energy_eV": {"rev-vdW-DF2": 1.43, "r²SCAN+rVV10": 1.67, "optB88-vdW": 1.3, "RPBE": 1.2}}, {"step": "H2* → H2(g)", "times": "7", "rev-vdW-DF2": [0.04, 0.04, 11.6, 11.5, 11.4], "r²SCAN+rVV10": [0.04, 0.04, 11.7, 11.6, 11.5], "optB88-vdW": [0.05, 0.05, 11.5, 11.4, 11.3], "RPBE": [0.0, 0.0, 12.1, 11.9, 11.8], "log10_prefactor": 11.9}, {"step": "Co* → Co(s)", "note": "r²SCAN+rVV10's energy is left out, since the adatom's borrowed change with spin wouldn't cancel against the solid's own. That functional's simulation still uses it.", "reaction_energy_eV": {"rev-vdW-DF2": -0.96, "optB88-vdW": -0.91, "RPBE": -0.7}}, {"step": "CoAl(s) → Co(s) + Al*", "times": "2/3", "reaction_energy_eV": {"rev-vdW-DF2": 0.65, "r²SCAN+rVV10": 0.53, "optB88-vdW": 0.62, "RPBE": 0.77}}, {"step": "Al* + Cl* → AlCl*", "times": "2/3", "rev-vdW-DF2": [-0.5, 0.47, 8.1, 9.0, 9.6], "r²SCAN+rVV10": [-0.5, 0.58, 6.9, 8.0, 8.8], "optB88-vdW": [-0.57, 0.42, 8.6, 9.4, 9.9], "RPBE": [-0.92, 0.36, 9.2, 9.9, 10.4], "bonds_at_the_saddle": "Al–Cl 2.60 Å", "log10_prefactor": 13.1}, {"step": "AlCl* + Cl* → AlCl2*", "times": "2/3", "rev-vdW-DF2": [0.33, 0.52, 7.3, 8.3, 9.0], "r²SCAN+rVV10": [0.38, 0.6, 6.4, 7.6, 8.3], "optB88-vdW": [0.27, 0.48, 7.8, 8.7, 9.3], "RPBE": [0.45, 8.1, 8.9, 9.5], "bonds_at_the_saddle": "Al–Cl 2.54 Å", "log10_prefactor": 12.9}, {"step": "AlCl2* + Cl* → AlCl3*, with no saddle by assumption", "times": "2/3", "note": "Many starts of AlCl3* fell apart as they relaxed on the learned potential PET-MAD, so the simulation lets it split and rejoin with no saddle, beside any path that has one. DFT didn't test that.", "reaction_energy_eV": {"rev-vdW-DF2": 0.4, "r²SCAN+rVV10": 0.63, "optB88-vdW": 0.3, "RPBE": 0.29}}, {"step": "AlCl3* → AlCl3(g)", "times": "2/3", "rev-vdW-DF2": [1.95, 1.95, -3.9, -0.4, 2.0], "r²SCAN+rVV10": [2.07, 2.07, -5.1, -1.5, 1.1], "optB88-vdW": [1.96, 1.96, -4.0, -0.5, 1.9], "RPBE": [0.97, 0.97, 6.6, 8.2, 9.3], "log10_prefactor": 16.7}]}, {"dose": "AlI3", "sum": "5/3 Co(s) + 5/3 AlI3(g) → 5/3 CoAl(s) + 5/2 I2(g)", "steps": [{"step": "AlI3(g) → AlI3*", "times": "5/3", "rev-vdW-DF2": [-3.56, 0.0, 4.6, 4.6, 4.5], "r²SCAN+rVV10": [-3.9, 0.0, 4.4, 4.6, 4.5], "optB88-vdW": [-3.36, 0.0, 4.6, 4.6, 4.5], "RPBE": [-2.09, 0.0, 4.6, 4.6, 4.5]}, {"step": "AlI3* → AlI* + 2 I*, with no saddle by assumption", "times": "5/3", "note": "Many starts of AlI3* fell apart as they relaxed on the learned potential PET-MAD, so the simulation lets it split and rejoin with no saddle, beside any path that has one. DFT didn't test that.", "reaction_energy_eV": {"rev-vdW-DF2": -0.66, "r²SCAN+rVV10": -0.79, "optB88-vdW": -0.67, "RPBE": -0.8}}, {"step": "AlI* → Al* + I*", "times": "5/3", "rev-vdW-DF2": [-0.15, 0.39, 8.2, 8.9, 9.4], "r²SCAN+rVV10": [-0.18, 0.5, 7.0, 7.9, 8.6], "optB88-vdW": [-0.06, 0.44, 7.6, 8.4, 9.0], "RPBE": [0.27, 0.79, 3.9, 5.3, 6.4], "bonds_at_the_saddle": "Al–I 3.96 Å", "log10_prefactor": 12.3}, {"step": "Co(s) + Al* → CoAl(s)", "times": "5/3", "reaction_energy_eV": {"rev-vdW-DF2": -0.65, "r²SCAN+rVV10": -0.53, "optB88-vdW": -0.62, "RPBE": -0.77}}, {"step": "2 I* → I2(g)", "times": "5/2", "note": "No minimum was found for I2*, whose pieces stand for it.", "rev-vdW-DF2": [4.36, 4.36, -30.1, -22.2, -16.6], "r²SCAN+rVV10": [4.88, 4.88, -35.6, -26.7, -20.4], "optB88-vdW": [4.25, 4.25, -28.9, -21.2, -15.7], "RPBE": [3.38, 3.38, -19.7, -13.5, -9.3], "log10_prefactor": 16.2}]}, {"dose": "H2", "sum": "7 H2(g) + 2 C2* → 1/2 C2H4(g) + 3 CH4(g)", "steps": [{"step": "H2(g) → H2*", "times": "7", "rev-vdW-DF2": [-0.04, 0.0, 5.8, 5.7, 5.7], "r²SCAN+rVV10": [-0.04, 0.0, 5.8, 5.7, 5.7], "optB88-vdW": [-0.05, 0.0, 5.8, 5.7, 5.7], "RPBE": [0.0, 0.0, 5.8, 5.7, 5.7]}, {"step": "H2* → 2 H*, with no saddle by assumption", "times": "7", "note": "Many starts of H2* fell apart as they relaxed on the learned potential PET-MAD, so the simulation lets it split and rejoin with no saddle, beside any path that has one. DFT didn't test that.", "reaction_energy_eV": {"rev-vdW-DF2": -1.43, "r²SCAN+rVV10": -1.67, "optB88-vdW": -1.3, "RPBE": -1.2}}, {"step": "C2* + H* → CHC*", "times": "2", "rev-vdW-DF2": [-0.28, 1.02, 2.3, 4.2, 5.5], "r²SCAN+rVV10": [-0.32, 1.02, 2.3, 4.2, 5.5], "optB88-vdW": [-0.27, 1.06, 1.8, 3.8, 5.2], "RPBE": [-0.35, 0.99, 2.5, 4.4, 5.7], "bonds_at_the_saddle": "C–H 1.62 Å", "log10_prefactor": 13.1}, {"step": "CHC* + H* → C2H2*", "times": "3/2", "rev-vdW-DF2": [-0.25, 0.92, 3.8, 5.5, 6.8], "r²SCAN+rVV10": [-0.3, 0.96, 3.4, 5.2, 6.5], "optB88-vdW": [-0.25, 0.95, 3.4, 5.2, 6.5], "RPBE": [-0.32, 0.85, 4.5, 6.1, 7.3], "bonds_at_the_saddle": "C–H 1.58 Å", "log10_prefactor": 13.6}, {"step": "C2H2* → 2 CH*", "times": "3/2", "rev-vdW-DF2": [0.31, 1.62, -3.6, -0.7, 1.4], "r²SCAN+rVV10": [0.37, 1.71, -4.6, -1.5, 0.7], "optB88-vdW": [0.34, 1.58, -3.2, -0.4, 1.7], "RPBE": [1.63, -3.7, -0.8, 1.3], "bonds_at_the_saddle": "C–C 2.11 Å", "log10_prefactor": 13.6}, {"step": "CHC* + H* → CH2C*", "times": "1/2", "rev-vdW-DF2": [0.02, 0.92, 3.8, 5.5, 6.7], "r²SCAN+rVV10": [0.06, 0.96, 3.3, 5.1, 6.4], "optB88-vdW": [0.0, 0.95, 3.4, 5.2, 6.5], "RPBE": [-0.16, 0.81, 4.9, 6.4, 7.5], "bonds_at_the_saddle": "C–H 1.48 Å", "log10_prefactor": 13.6}, {"step": "CH2C* + H* → CH2CH*", "times": "1/2", "rev-vdW-DF2": [0.51, 3.4, 5.1, 6.2], "r²SCAN+rVV10": [0.62, 1.01, 2.1, 4.0, 5.3], "optB88-vdW": [0.47, 0.86, 3.6, 5.2, 6.4], "RPBE": [0.46, 0.91, 3.1, 4.8, 6.0], "bonds_at_the_saddle": "C–H 1.58 Å", "log10_prefactor": 12.8}, {"step": "CH2CH* + H* → C2H4*", "times": "1/2", "rev-vdW-DF2": [0.2, 0.5, 7.4, 8.4, 9.1], "r²SCAN+rVV10": [0.52, 7.3, 8.3, 9.0], "optB88-vdW": [0.18, 0.52, 7.3, 8.3, 9.0], "RPBE": [0.16, 0.51, 7.4, 8.3, 9.0], "bonds_at_the_saddle": "C–H 1.70 Å", "log10_prefactor": 12.8}, {"step": "C2H4* → C2H4(g)", "times": "1/2", "rev-vdW-DF2": [1.4, 1.4, 2.4, 5.0, 6.7], "r²SCAN+rVV10": [1.69, 1.69, -0.7, 2.4, 4.5], "optB88-vdW": [1.25, 1.25, 4.0, 6.3, 7.8], "RPBE": [0.61, 0.61, 10.8, 11.9, 12.6], "log10_prefactor": 17.2}, {"step": "CH* + H* → CH2*", "times": "3", "rev-vdW-DF2": [0.65, 0.69, 5.7, 7.0, 8.0], "r²SCAN+rVV10": [0.65, 0.7, 5.6, 6.9, 7.9], "optB88-vdW": [0.65, 0.71, 5.5, 6.9, 7.9], "RPBE": [0.62, 5.8, 7.1, 8.1], "bonds_at_the_saddle": "C–H 1.50 Å", "log10_prefactor": 13.1}, {"step": "CH2* + H* → CH3*", "times": "3", "rev-vdW-DF2": [0.11, 0.5, 6.8, 7.8, 8.6], "r²SCAN+rVV10": [0.19, 0.62, 5.5, 6.8, 7.7], "optB88-vdW": [0.01, 0.44, 7.4, 8.3, 9.0], "RPBE": [0.02, 0.45, 7.3, 8.2, 8.9], "bonds_at_the_saddle": "C–H 1.72 Å", "log10_prefactor": 12.2}, {"step": "CH3* + H* → CH4*", "times": "3", "rev-vdW-DF2": [0.46, 1.06, 2.0, 4.1, 5.6], "r²SCAN+rVV10": [0.7, 1.21, 0.3, 2.7, 4.4], "optB88-vdW": [0.29, 1.0, 2.6, 4.6, 6.0], "RPBE": [-0.03, 0.9, 3.7, 5.5, 6.7], "bonds_at_the_saddle": "C–H 1.51 Å", "log10_prefactor": 13.4}, {"step": "CH4* → CH4(g)", "times": "3", "rev-vdW-DF2": [11.6, 11.6, 11.6], "r²SCAN+rVV10": [11.5, 11.5, 11.5], "optB88-vdW": [0.15, 0.15, 11.2, 11.3, 11.3], "RPBE": [-0.05, 0.0, 13.0, 13.1, 12.8], "log10_prefactor": 12.6}]}]}, "competing_reactions": {"fastest_steps_of_each_reactant_and_ligand": {"Co(tmeda)Cl2*": [{"step": "Co(tmeda)Cl2* → Co(tmeda)Cl* + Cl*", "values": "as above"}, {"step": "Co(tmeda)Cl2* + AlI3* → Co(tmeda)Cl* + AlClI3*", "note": "Its top isn't a converged saddle, but is held where a learned potential's was. In DFT further bonds parted beyond its top.", "rev-vdW-DF2": [0.08, 10.3, 10.8, 11.1], "r²SCAN+rVV10": [0.02, 10.2, 10.7, 11.0], "optB88-vdW": [-0.02, 11.3, 11.6, 11.8], "RPBE": [0.04, 0.42, 8.3, 9.1, 9.6], "log10_prefactor": 12.7}, {"step": "Co(tmeda)Cl2* → CoCl2* + tmeda*", "note": "Its top isn't a converged saddle, but is held where a learned potential's was.", "rev-vdW-DF2": [-0.27, 7.3, 8.4, 9.2], "r²SCAN+rVV10": [5.6, 7.0, 8.0], "optB88-vdW": [0.79, 6.5, 7.8, 8.6], "RPBE": [0.08, 0.87, 5.6, 7.0, 8.0], "log10_prefactor": 14.7}, {"step": "Co(tmeda)Cl2* → Co(tmeda)Cl2(g)", "rev-vdW-DF2": [2.05, 2.05, -2.2, 1.5, 4.0], "r²SCAN+rVV10": [5.5, 7.8, 9.4], "optB88-vdW": [2.04, 2.04, -2.1, 1.5, 4.0], "RPBE": [0.16, 0.16, 13.0, 13.1, 13.1], "log10_prefactor": 19.4}], "AlI3*": [{"step": "AlI3* → AlI* + 2 I*, with no saddle by assumption", "values": "as above"}, {"step": "AlI3* → AlI2* + I*", "rev-vdW-DF2": [-0.5, 11.1, 11.3, 11.5], "r²SCAN+rVV10": [-0.61, 0.19, 10.4, 10.7, 11.0], "optB88-vdW": [-0.5, 0.08, 11.5, 11.7, 11.8], "RPBE": [-0.59, 0.11, 11.2, 11.4, 11.6], "bonds_at_the_saddle": "Al–I 3.51 Å", "log10_prefactor": 12.4}, {"step": "Co(tmeda)Cl2* + AlI3* → Co(tmeda)Cl* + AlClI3*", "values": "as above"}, {"step": "AlI3* → AlI3(g)", "rev-vdW-DF2": [3.56, 3.56, -19.5, -13.1, -8.7], "r²SCAN+rVV10": [3.9, 3.9, -23.2, -16.2, -11.2], "optB88-vdW": [3.36, 3.36, -17.4, -11.4, -7.2], "RPBE": [2.09, 2.09, -3.9, -0.3, 2.3], "log10_prefactor": 18.1}], "H2*": [{"step": "H2* → H2(g)", "values": "as above"}, {"step": "H2* → 2 H*", "rev-vdW-DF2": [-1.43, 0.07, 10.5, 10.5, 10.6], "r²SCAN+rVV10": [-1.67, 0.01, 11.1, 11.1, 11.1], "optB88-vdW": [-1.3, 0.08, 10.3, 10.4, 10.5], "RPBE": [-1.2, 0.15, 9.6, 9.8, 10.0], "bonds_at_the_saddle": "H–H 0.76 Å", "log10_prefactor": 11.1}, {"step": "H2* + Cl* → HCl* + H*", "note": "Its top isn't a converged saddle, but is held where a learned potential's was.", "rev-vdW-DF2": [0.59, -3.0, -0.7, 0.8], "r²SCAN+rVV10": [0.64, -2.9, -0.7, 0.9], "optB88-vdW": [0.64, 1.42, -3.9, -1.5, 0.2], "RPBE": [0.42, 1.45, -4.2, -1.8, 0.0], "log10_prefactor": 11.0}], "tmeda*": [{"step": "tmeda* → CH3N(CH3)CH2CHN(CH3)CH3* + H*", "rev-vdW-DF2": [-0.57, 0.58, 8.5, 9.4, 10.0], "r²SCAN+rVV10": [-0.8, 0.34, 11.0, 11.4, 11.7], "optB88-vdW": [-0.39, 6.9, 8.0, 8.8], "RPBE": [7.0, 8.1, 8.9], "bonds_at_the_saddle": "C–H 1.69 Å", "log10_prefactor": 14.5}, {"step": "tmeda* → CH3N(CH2)CH2CH2N(CH3)CH3* + H*", "rev-vdW-DF2": [-0.42, 0.62, 7.5, 8.4, 9.1], "r²SCAN+rVV10": [-0.71, 0.55, 8.3, 9.1, 9.7], "optB88-vdW": [-0.19, 0.75, 6.2, 7.3, 8.2], "RPBE": [-0.19, 0.8, 5.7, 6.9, 7.8], "bonds_at_the_saddle": "C–H 1.46 Å", "log10_prefactor": 13.9}, {"step": "tmeda* → tmeda(g)", "rev-vdW-DF2": [1.36, 1.36, 5.2, 7.5, 9.1], "r²SCAN+rVV10": [1.4, 1.4, 4.7, 7.1, 8.8], "optB88-vdW": [1.49, 1.49, 3.8, 6.4, 8.1], "RPBE": [0.0, 13.0, 13.1, 13.1], "log10_prefactor": 19.4}]}, "the_precursor_alone": {"about": "One dose and purge of the precursor on the clean face at 400 °C, in rev-vdW-DF2's simulation.", "gases_given_off_less_taken_up_per_nm2": {"H2(g)": 17, "HCN(g)": 4.3, "Co(tmeda)Cl2(g)": -2.4, "tmeda(g)": 0.057, "C2H4(g)": 0.014, "AlCl3(g)": 0.0076}, "left_on_each_nm2": {"AlCl*": 4.8, "C2*": 4.2, "CCNC*": 0.42, "Co*": 0.3}, "one_of_its_routes": "2 CoAl(s) + Co(tmeda)Cl2(g) → 3 Co(s) + 2 AlCl* + 2 HCN(g) + 7 H2(g) + 2 C2*", "steps": [{"step": "Co(tmeda)Cl2(g) → Co(tmeda)Cl2*", "values": "as above"}, {"step": "Co(tmeda)Cl2* → Co(tmeda)Cl* + Cl*", "values": "as above"}, {"step": "Co(tmeda)Cl* → Co(tmeda)* + Cl*", "values": "as above"}, {"step": "Co(tmeda)* → Co(CH3N(CH2)CH2CH2N(CH3)CH3)* + H*", "values": "as above"}, {"step": "Co(CH3N(CH2)CH2CH2N(CH3)CH3)* → Co* + CH3N(CH2)CH2CH2N(CH3)CH3*", "values": "as above"}, {"step": "CH3N(CH2)CH2CH2N(CH3)CH3* → CH3N(CH)CH2CH2N(CH3)CH3* + H*", "values": "as above"}, {"step": "CH3N(CH)CH2CH2N(CH3)CH3* → CH3N(CH)CH2CH2N(CH2)CH3* + H*", "values": "as above"}, {"step": "CH3N(CH)CH2CH2N(CH2)CH3* → CH3N(C)CH2CH2N(CH2)CH3* + H*", "values": "as above"}, {"step": "CH3N(C)CH2CH2N(CH2)CH3* → CH3N(C)CH2CH2N(CH)CH3* + H*", "values": "as above"}, {"step": "CH3N(C)CH2CH2N(CH)CH3* → CH3N(C)CH2CH2N(C)CH3* + H*", "values": "as above"}, {"step": "CH3N(C)CH2CH2N(C)CH3* → CH3N(C)CH2CH2N(C)CH2* + H*", "values": "as above"}, {"step": "CH3N(C)CH2CH2N(C)CH2* → CH3N(C)CH2CH2NC* + CH2*", "values": "as above"}, {"step": "CH3N(C)CH2CH2NC* → CH3N(C)CH2CHNC* + H*", "values": "as above"}, {"step": "CH3N(C)CH2CHNC* → CH3N(C)CH2CH* + CN*", "values": "as above"}, {"step": "CH3N(C)CH2CH* → CH3N(C)CH2C* + H*", "values": "as above"}, {"step": "CH3N(C)CH2C* → CH3NC* + CH2C*", "values": "as above"}, {"step": "CH3NC* → CH2NC* + H*", "values": "as above"}, {"step": "CH2NC* → CN* + CH2*", "values": "as above"}, {"step": "CH2C* → CHC* + H*", "values": "as above"}, {"step": "CHC* → C2* + H*", "values": "as above"}, {"step": "CH2* → CH* + H*", "times": "2", "values": "as above"}, {"step": "CH* → C* + H*", "times": "2", "values": "as above"}, {"step": "CN* + H* → HCN*", "times": "2", "values": "as above"}, {"step": "HCN* → HCN(g)", "times": "2", "values": "as above"}, {"step": "2 C* → C2*", "values": "as above"}, {"step": "2 H* → H2*, with no saddle by assumption", "times": "7", "values": "as above"}, {"step": "H2* → H2(g)", "times": "7", "values": "as above"}, {"step": "Co* → Co(s)", "values": "as above"}, {"step": "CoAl(s) → Co(s) + Al*", "times": "2", "values": "as above"}, {"step": "Al* + Cl* → AlCl*", "times": "2", "values": "as above"}]}, "by_thermodynamics": {"about": "Each reactant's most favourable overall reaction by itself or with the film, whatever its rate, among the calculated solids and this network's gases, by rev-vdW-DF2's free energy at 300 °C.", "Co(tmeda)Cl2": {"reaction": "8/3 CoAl(s) + Co(tmeda)Cl2(g) → 2/3 AlCl3(s) + 2 AlN(s) + 11/3 Co(s) + 2 C(s) + 4 CH4(g)", "electronic energy, and free energy at 200, 300 and 400 °C with each gas at 1 bar, in eV": {"rev-vdW-DF2": [-7.32, -9.41, -9.76, -10.1], "r²SCAN+rVV10": [-7.57, -9.66, -10.01, -10.35], "optB88-vdW": [-7.86, -9.95, -10.3, -10.64], "RPBE": [-6.34, -8.43, -8.78, -9.12]}, "agreement": "The functionals agree on the sign at 300 °C, where they differ by up to 1.52 eV, or 16% of its mean size."}, "AlI3": "none", "H2": "none"}, "decomposition_in_the_gas": {"method": "Single points in Gaussian bases in our DFT code, on PBE0-D3(BJ) structures, for the single steps that a search with the learned potential OrbMol-v2 found likeliest. Saddles have transition-state theory's rates, and bonds that break without one a ceiling, from rejoining at every collision. The rates are for 10 Pa of the vapour in 100 Pa of N2, and are forward ones alone, so less is lost where the products rejoin. Surfaces, chains and routes of several steps aren't counted, and can be far faster. Against 5 measured rates of silanes' and aluminium alkyls' eliminations at high pressure, the rates were off by a mean factor of 18.1 in ωB97M-V, 19.8 in PBE0-D3(BJ) and 86.0 in r²SCAN-D4. As free-energy barriers, in ωB97M-V, 8 differences between them of over 0.2 eV (0.68 on average) were 29% off, and 100% had the right sign. So ωB97M-V missed our pass mark (tenfold, with differences under 50% off and 85% right in sign). No transition metal's rate was checked, nor the slowing at low pressure. These rates aren't in the simulation.", "Co(tmeda)Cl2": {"fastest_at_400_°C": "Co(tmeda)Cl2 → CoCl2 + tmeda", "doubts": ["Some of these results are doubtful; see the notes after them."], "log10 of a ceiling on the calculated channels' forward rate per second at 200, 300 and 400 °C": {"ωB97M-V": [-4.8, -0.8, 2.1], "PBE0-D3(BJ)": [-4.5, -0.5, 2.3], "r²SCAN-D4": [-4.4, -0.4, 2.4], "ωB97M(2)": [-6.2, -1.9, 1.1], "CCSD(T)": [-8.2, -3.5, -0.3]}, "notes_on_the_results": {"doubts": ["ωB97M-V's energy of Co(tmeda)Cl2 → CoCl2 + tmeda is 30 kJ/mol below CCSD(T)'s 259 (both electronic), so the main value is unsure."]}}, "AlI3": {"fastest_at_400_°C": "AlI3 → AlI2 + I", "log10 of a ceiling on the calculated channels' forward rate per second at 200, 300 and 400 °C": {"ωB97M-V": [-21.0, -15.3, -11.3], "PBE0-D3(BJ)": [-20.9, -15.2, -11.2], "r²SCAN-D4": [-20.4, -14.8, -10.9], "ωB97M(2)": [-22.0, -16.1, -12.0], "CCSD(T)": [-21.9, -16.1, -12.0]}, "notes_on_the_results": {"doubts": ["The splitting of Al2I6 isn't counted as decomposition. In ωB97M-V, 14.1% of the formula units in 10 Pa are single AlI3 at 100 °C, and 100% at 400 °C. The total lacks their reactions with each other, and the oligomers' own channels."]}}, "H2": {"fastest_at_400_°C": "H2 → 2 H", "log10 of a ceiling on the calculated channels' forward rate per second at 200, 300 and 400 °C": {"ωB97M-V": [-39.8, -31.6, -25.8], "PBE0-D3(BJ)": [-38.0, -30.1, -24.5], "r²SCAN-D4": [-39.4, -31.3, -25.6], "ωB97M(2)": [-39.8, -31.6, -25.8], "CCSD(T)": [-40.2, -31.9, -26.1]}}}}, "simulated_growth": {"about": "Simulated every 25 °C. Growth is the metal's atoms a nm² in the last cycle, and counts from 0.15. It's unlimited, as in chemical vapour deposition, if it's over 30 or if a dose of the precursor by itself still deposits over a quarter as much after 200 to 1,900 s of it, on the shared steps, which lack any traps or routes that this cycle's add. That deposit may then still be changing, by tenfold or more. What one reactant deposits otherwise is named at about that share, and etching is a net loss of the metal. Such rates assume an endless supply of gas. Self-limited growth needn't be saturated, since the cycle may clear the residues that stop a reactant by itself. A window is where growth is self-limited, the metal's share of the deposit is within 9 at.% of the film's, the precursor doesn't go on depositing with its residues, and no foreign solid is named. One is named only if it's favoured at the end of every dose (in unlimited growth, of the precursor's), among the elements and the incomplete set of compounds, nearly all binary, that were calculated. The face also has to hold over one atom a nm² of each of its foreign elements, even if only in whole ligands, so a solid may be favoured within a window too. Of several, the one that gains most for each of its atoms is named, though another may be more stable. Where the cycles swing, and no solid passes that test in all of them, one that passes it in over half of them is named. Wherever growth passed those tests as self-limited, up to five cycles were also run with the precursor's dose 100 times as long, and likewise with that of any co-reactant with Al or Zn. The precursor's part of a deposit is its metal, and that co-reactant's is all the rest. Unless that part was then under 4.5 atoms a nm², or under 7.5 times the usual growth, whole runs followed with the dose 10 and 100 times as long, and one that swings gives its mean. A rise from one length to the next is steep if each usual dose's length adds over 0.15 atoms a nm², and over a quarter of the usual growth. Growth doesn't count as self-limited where that part passes 45 atoms a nm² (80 for the precursor on a metal, with a co-reactant of Si or B, or with one of Al or Zn where the precursor alone deposits under 0.15) with or after a steep rise, even if it then levels off. Where the hundredfold dose gave under 45, but over 13.5 and over 22.5 times the usual growth, a dose 1,000 times as long was run too, which counts only if its own rise is steep. All those runs start from the clean face, which a longer dose can poison sooner, so a rise can be missed. The amounts are given up to 400 °C, and not for the further runs. All four functionals put every checked deposition from a halide, a carbonyl or RuO4 too far uphill, by about half of its enthalpy's mean size, so a lack of growth, or etching, may be false even where they agree.", "doubt": "The precursor's carbon has no sink in the model's main runs, so any that stays shuts the face, and limits the growth by assumption. A lack of deposition by the precursor alone, or a window's upper end, is therefore no sign that it's stable. In the other limit, if its carbon can also become graphite with no barrier, which may be too easy, the precursor alone first goes on depositing at 500 °C in rev-vdW-DF2. Only bare C atoms and chains become graphite, so any other fragments can jam the face, and delay that by over 100 K. At 150 °C in optB88-vdW, where no growth is given, Co starts to deposit within 200 more cycles, though perhaps not as the pure film. A functional was run so long at one temperature at most, so growth may start late at others too.", "rev-vdW-DF2": {"°C": [100, 150, 200, 250, 300, 350, 400], "Co in a cycle": [0, 0.016, 0.5, 0.7, 2.5, 2.4], "Al in a cycle": [0, -0.01, 0.011, 0.022, 0.1, 2.4], "Co from the precursor alone, with no sink for its carbon": [0, 0, 0.022, 0, 0, 0, 0], "Co from the precursor alone, if its residues can form solids, and its carbon graphite, with no barrier": [0, 0, 0.0055, 0.0067, 0, 0, 0], "still_changing_in_the_last_cycle": "175 °C", "C left in broken ligands by its first dose": [13, 13, 13, 11, 12, 11, 9.6], "at_175_°C_where_the_cycles_give_no_growth": {"left_on_each_nm2": {"NH*": 0.33}, "most_limiting_step": "Co(tmeda)* → Co* + tmeda*, in the dose and purge of H2. Its barrier on the bare face is 1.46 eV. Made ten times faster both ways, it raises the growth a few cycles later from 0.12 to 0.41, the most of 29 tried that pile up no residue. Over the last 20 of 200 more cycles the mean growth is 0.32 with that haste, and 0.12 without. It makes a bare adatom, which real growth may not need."}}, "r²SCAN+rVV10": {"°C": [100, 150, 200, 250, 300, 350, 400], "Co in a cycle": [0, 0, 0, 0.37, 0.51], "Al in a cycle": [0, 0, 0, -0.026, 0.0056, 0.0094, 0.024], "Co from the precursor alone, with no sink for its carbon": [0, 0, 0, 0.0057, 0.013, 0, 0], "Co from the precursor alone, if its residues can form solids, and its carbon graphite, with no barrier": [0, 0, 0, 0.0057, 0.018, 0.026, 0.0052], "C left in broken ligands by its first dose": [13, 13, 13, 13, 13, 11, 9.8], "at_250_°C_where_the_cycles_give_no_growth": {"most_limiting_step": "Co(tmeda)* → Co* + tmeda*, in the dose and purge of H2. Its barrier on the bare face is 1.72 eV. Made ten times faster both ways, it raises the growth a few cycles later from 0.041 to 0.2, the most of 32 tried that pile up no residue. Over the last 20 of 200 more cycles the mean growth is 0.16 with that haste, and 0.04 without. It makes a bare adatom, which real growth may not need."}}, "optB88-vdW": {"outcomes": {"50 to 75 °C": "no growth of CoAl", "100 to 150 °C": "no growth of CoAl, with solid AlN favoured", "175 to 400 °C": "self-limited growth, off the film's composition", "425 to 575 °C": "self-limited growth", "600 to 625 °C": "self-limited growth, off the film's composition", "650 °C": "etching"}, "°C": [100, 150, 200, 250, 300, 350, 400], "Co in a cycle": [0, 0.039, 0.78, 1.6, 2.5, 3.5, 2.9], "Al in a cycle": [0, -0.026, 0, 0, 0.021, 0.87], "Co from the precursor alone, with no sink for its carbon": [0, 0.0088, 0, 0, 0, 0, 0], "Co from the precursor alone, if its residues can form solids, and its carbon graphite, with no barrier": [0, 0.0092, 0, 0, 0, 0, 0], "C left in broken ligands by its first dose": [12, 12, 12, 12, 11, 9.9, 9.0], "at_150_°C_where_the_cycles_give_no_growth": {"left_on_each_nm2": {"H*": 4.0, "Co(CH3N(CH2)CH2CH2N(CH3)CH3)*": 1.3, "Co(tmeda)*": 0.65}, "Co in a cycle, as the mean of the last 20 of 200 more": 0.56, "most_limiting_step": "None was confirmed. Making Co(CH3N(CH2)CH2CH2N(CH3)CH3)* → Co* + CH3N(CH2)CH2CH2N(CH3)CH3* ten times faster both ways raises the growth a few cycles later from 0.039 to 0.18, the most of 27 tried that pile up no residue, but that gain fades. Over the last 20 of 200 more cycles the mean growth is 0.47 with that haste, and 0.56 without. No other step was followed so long."}}, "RPBE": {"outcomes": {"50 °C": "no growth of CoAl", "75 to 175 °C": "no growth of CoAl, with solid AlN favoured", "200 °C": "no growth of CoAl, with solid C favoured", "225 to 425 °C": "no growth of CoAl", "450 to 500 °C": "etching", "525 to 650 °C": "etching; a dose converts or removes nearly all of the main solid within reach, so the amounts may depend on that assumed depth"}, "°C": [100, 150, 200, 250, 300, 350, 400], "Co in a cycle": [0, 0, 0.1, 0.14, 0.086], "Al in a cycle": [0, 0, -0.068, 0, 0.012, 0.086], "Co from the precursor alone, with no sink for its carbon": [0, 0.012, 0, 0.0051, 0.0062, 0.0078, 0.0068], "Co from the precursor alone, if its residues can form solids, and its carbon graphite, with no barrier": [0, 0.012, 0.017, 0.017, 0, 0, 0.029], "still_changing_in_the_last_cycle": "225 and 275 °C", "earlier_cycles_that_did_grow_where_the_last_doesn't,_if_ten_or_more": {"250 °C": 67}, "C left in broken ligands by its first dose": [0.32, 0.8, 0.96, 0.78, 0.63, 0.53], "at_400_°C_where_the_cycles_give_no_growth": {"left_on_each_nm2": {"Co*": 0.34}, "most_limiting_step": "Co(tmeda)Cl2* → Co(tmeda)Cl* + Cl*, in the dose and purge of Co(tmeda)Cl2. Its barrier on the bare face is 0.04 eV. Made ten times faster both ways, it raises the growth a few cycles later from 0.086 to 0.27, the most of 37 tried that pile up no residue. Over the last 20 of 200 more cycles the mean growth is 0.27 with that haste, and 0.086 without."}}}, "one_simulated_cycle": {"about": "Cycle 7 of rev-vdW-DF2's simulation at 400 °C, on each nm². Only the largest amounts are given.", "doses": [{"dose": "Co(tmeda)Cl2", "gases_given_off_less_taken_up": {"H2(g)": 16, "HCN(g)": 4.4, "Co(tmeda)Cl2(g)": -2.4, "AlCl3(g)": 1.4, "C2H2(g)": 0.082, "tmeda(g)": 0.073}, "left_after_its_purge": {"I*": 4.2, "C2*": 4.1, "CCNC*": 0.43, "AlCl*": 0.33, "Co*": 0.29}, "change_in_solids": {"Co(s)": 3.3, "CoAl(s)": -1.2}}, {"dose": "AlI3", "gases_given_off_less_taken_up": {"I2(g)": 6.2, "AlI3(g)": -4.5, "AlClI2(g)": 0.29, "AlI(g)": 0.25, "AlCl2I(g)": 0.015, "HCN(g)": 0.0059}, "left_after_its_purge": {"I*": 4.4, "C2*": 4.0, "Al*": 0.67, "CCNC*": 0.45}, "change_in_solids": {"CoAl(s)": 3.6, "Co(s)": -3.3}}, {"dose": "H2", "gases_given_off_less_taken_up": {"H2(g)": -15, "CH4(g)": 5.4, "C2H4(g)": 1.9, "HI(g)": 0.018}, "left_after_its_purge": {"I*": 4.4, "Al*": 0.69}, "change_in_solids": {}}]}, "simulated_window_up_to_400_°C": {"rev-vdW-DF2": "375 to 400 °C", "r²SCAN+rVV10": "none", "optB88-vdW": "none", "RPBE": "none", "agreement": "The functionals disagree on whether there is one.", "rev-vdW-DF2, if every adsorbate crowds every other": "375 to 400 °C", "rev-vdW-DF2, if a metal atom can join or leave the film with one halogen, as at a kink": "375 to 400 °C", "what the precursor's own deposition leaves of each window if its carbon can also become graphite with no barrier": {"rev-vdW-DF2": "375 to 400 °C"}, "caveat": "Within rev-vdW-DF2's window, a long dose of the precursor by itself favours solid C. It might go on decomposing on that solid, which the model can't show, so a real window may end far lower.", "solids_within_a_cycle": "At 400 °C rev-vdW-DF2 favours solid C after Co(tmeda)Cl2, by 1.11 eV an atom; and C after AlI3, by 1.11 eV an atom. The model keeps such atoms on top, for another dose to remove, so a real film may be less pure, or that solid.", "self-limited growth, without the window's other conditions": {"rev-vdW-DF2": "200 to 400 °C", "r²SCAN+rVV10": "275 to 400 °C", "optB88-vdW": "175 to 400 °C", "RPBE": "none"}}}